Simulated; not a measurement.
{"formula": "CuSnAs2", "space_group": "Pmn2_1", "property": "electric field gradients and quadrupole couplings", "method": {"name": "r²SCAN", "program": "dft", "known_error": "In our tests on 74 crystals, 83 quadrupole couplings of various elements lay typically 10% from the measured ones, and within 25% four times in five, though small ones can be far off."}, "notes": ["The gradients are for atoms at rest. Vzz is the tensor's principal value of largest size. A coupling is the size of eQVzz/h, for the isotope's tabulated quadrupole moment Q (Stone, IAEA, INDC(NDS)-0833, 2021). A site's number counts its element's sites in the structure's order.", "Spin–orbit coupling is left out, which can move the gradients at and beside Sn. In our tests it moved some heavy elements' by next to nothing, and Bi's in Bi₂Se₃ by over half."], "caution": "Some of these results are doubtful; see the notes after them.", "values": {"sites": {"Cu": {"Vzz_1e21_V_per_m2": 1.1, "asymmetry": 0.8, "Vzz_axis": "towards a neighbouring As", "isotope": "63Cu", "quadrupole_coupling_size_MHz": 5.83, "highest_NQR_line_MHz": 3.21}, "Sn": {"Vzz_1e21_V_per_m2": -7.73, "asymmetry": 0.26}, "As1": {"Vzz_1e21_V_per_m2": -7.97, "asymmetry": 0.47, "isotope": "75As", "quadrupole_coupling_size_MHz": 59.9, "highest_NQR_line_MHz": 31.1}, "As2": {"Vzz_1e21_V_per_m2": 16.9, "asymmetry": 0.37, "isotope": "75As", "quadrupole_coupling_size_MHz": 127, "highest_NQR_line_MHz": 65.0}}}, "structure": {"cell": {"a": 4.121, "b": 8.253, "c": 5.581}, "sites": [["Cu", "2a", 0, 0.1146, 0], ["Sn", "2a", 0, 0.6465, 0.0409], ["As", "2a", 0, 0.353, 0.2387], ["As", "2a", 0, 0.9101, 0.2993]], "relaxed_in": "r²SCAN", "starting_structure": "a calculated one from the Alexandria database"}, "ground_state": {"method": "r²SCAN", "program": "dft", "energy_above_hull_meV_per_atom": 74, "magnetic_order": "none"}, "notes_on_the_results": {"notes": ["By Löwdin's projections, Cu's d orbitals hold 9.66 electrons, and dxy + dx²−y² − (dxz + dyz)/2 − dz² is −0.01, with z along the axis of Vzz. These counts move charge from anions to cations, so they compare only between sites with like neighbours, and to about 0.03 electron. A positive imbalance makes Vzz more positive, but uneven p orbitals, which aren't counted, often outweigh it.", "At Sn, As1 and As2, a coarser mesh of k-points may change the gradient by up to a quarter, or by 0.04 × 10²¹ V/m² where it is small.", "Where the asymmetry is near 1, Vzz's sign and axis say little."]}, "run_times": {"this_property": ["r²SCAN single point with electric field gradients, 2 runs (8 atoms): 27 s (1,008 k-points) and 40 s (1,960 k-points) on 16 vCPUs (Intel Xeon).", "r²SCAN single point (8 atoms, 480 k-points): 29 s on 4 vCPUs (AMD EPYC).", "Together these used 20 vCPU-minutes."]}}